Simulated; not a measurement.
{"property": "core-level binding energies and their shifts (XPS)", "surface": "hydroxylated bixbyite Y₂O₃(111), with 3.1 bridging OH per nm²", "species": "What this step leaves on the surface.", "step": "Surface group's replacement, on hydroxylated bixbyite Y₂O₃(111), with 3.1 bridging OH per nm²: CF₃COOH replaces a surface OH with O₂CCF₃, releasing H₂O", "equation": "OH* + CF₃COOH → O₂CCF₃* + H₂O", "notation": "A star marks what is bound to the surface.", "molecules": ["CF₃COOH, trifluoroacetic acid", "H₂O, water"], "structure_from": "r²SCAN+rVV10 in our DFT code relaxed it, after a search with a learned potential. In that functional the step's energy is -1.27 eV, where a negative one is downhill. That doesn't show that the step occurs, and the product may have lower forms.", "series": ["Core levels after a step on several surfaces: CF₃COOH replaces a surface OH with O₂CCF₃, releasing H₂O, changing the surface", "Core levels after a step on hydroxylated bixbyite Y₂O₃(111), with 3.1 bridging OH per nm²: HY replaces a surface OH with Y, releasing H₂O, changing the molecule HY"], "slab": "The slab was cut from the bulk crystal, with 3 trilayers, of which the lowest is held. Water was split on it, at places that were sought with the learned potential PET-MAD and ranked in r²SCAN+rVV10. Its back has the same ending, which is held too. Here its cell has 79 O, 48 Y, 11 H, 2 C and 3 F in all, on 1.94 nm², which makes 0.52 of the added species per nm².", "definition": "A binding energy is the energy that takes one electron out of that atom's core shell, with the other electrons relaxed and the nuclei held, as in the main line of an X-ray photoelectron spectrum (XPS). It counts from the clean face's vacuum level, with the substrate's own lines held where they are on the clean face, as spectra are aligned in practice. A measured spectrum counts from the sample's Fermi level, and so lies several eV lower, so it's the distances between the lines here, the substrate's included, that compare with one. A shift is this line less the other, so that a positive one is a higher binding energy. Its initial-state part is the change in the depth of the shell's Kohn–Sham level without a hole, and its final-state part is the rest, which is negative where the hole is better screened. Satellites, multiplets and vibrations are left out.", "method": "Plane-wave PAW DFT in VASP 6.6.1, in r²SCAN, HSE06 and PBEsol, all on that one structure, with a cutoff of 450 eV, real-space projectors, Gaussian smearing of 0.05 eV, the Γ point, and the Coulomb kernel cut off across the vacuum. The PAW files are O, Y_sv, H, C and F. Each energy is the difference of two self-consistent total energies, with and without the hole (ΔSCF). The hole is spherical and has no spin, and the rest of the core is frozen. The runs have no spin. The electron leaves the slab. Our own classical correction turns the thin slab, with a hole in every cell, into a thick solid with one hole. It treats the hole as a charge in a layered dielectric (after Komsa and Pasquarello, Phys. Rev. Lett. 110, 095505, 2013), whose permittivity is the slab's own answer to a field in r²SCAN. With a hole the bands' fillings are held, with few or no empty bands, so VASP's warnings of too few bands and of their order are expected. The energy is minimised until a step gains under 3 meV, or for at most 16 steps (twice, if those still gain over 30), in PBEsol from the ground state's orbitals, and then in each other functional from the last one's. That aims at the state which grows out of the ground state, though where the hole pulls an empty level down, electrons can drift into it. Charges are Bader's, from critic2, and count the hole's own. They're only a rough guide to a shift, since a hole makes its atom's basin swell, and the border between two atoms of one element moves easily. So a species' gain of Bader electrons overstates what the hole draws from the slab, most of all where its atom is bonded to the surface. A bond here is a distance within about 0.4 Å of the sum of two covalent radii.", "scale": "The calculation gives only differences, so each functional is made to match one measured line of each element, which no shift depends on: F 1s at 694.31 eV in HF gas (as given by Beach, 1985); O 1s at 539.9 eV in H2O gas (as given by Ozaki et al., 2016); C 1s at 290.84 eV in CH4 gas (as given by Wang and Chong, 2025); Y 3d5/2 at 155.8 eV from the Fermi level in yttrium (as given by the X-Ray Data Booklet), with HSE06 made to match r²SCAN on YCp3 gas instead. ", "known_errors": "Our lab check was on OH, water and small molecules on oxides, half of them on TiO₂. r²SCAN missed 14 measured shifts between two lines of one element in one sample by 0.30 eV on average, or 11% of their mean size (HSE06 by 0.31 eV and PBEsol by 0.29 eV), and by 1.1 at most, and had the right sign in 14 of the 14 of 0.2 eV or more. It missed 4 distances between lines of unlike elements by 0.34 eV on average, or 0.16% (HSE06 by 0.26 eV and PBEsol by 0.53 eV), and by 0.5 at most. That met our own marks. It had no case like this one, with such a species on this sort of substrate, so these values' errors may be larger. A transition metal's own line in a compound is less sure: r²SCAN missed 6 measured shifts of Ti, Cr, Fe and Co between gases by 0.45 eV on average, or 18% (HSE06 by 0.30 eV). The scale of Y is set in a metallic crystal, and carries over to other materials less well. On such scales r²SCAN's binding energies of gases were off from measurements by -0.1 to +0.1 eV for Sn, -1.2 to -0.3 eV for Ti, -1.1 to -0.3 eV for Cr, +0.3 to +0.4 eV for Fe and +0.2 to +0.9 eV for Co (at most 0.3%), and no other element was tested. A distance between such a line and another element's has that error too, and shifts between like compounds should be surer. On the molecules by which we chose the PAW files, r²SCAN's shifts differed on average from those of all-electron PySCF, whose whole core relaxes, by 0.03 eV for F (3%; 8 molecules; 0.01 eV in the final-state part alone), 0.03 eV for O (2%; 8 molecules; 0.05 eV in the final-state part alone), 0.05 eV for C (1%; 10 molecules; 0.03 eV in the final-state part alone) and 0.01 eV for Y (1%; 3 molecules; 0.03 eV in the final-state part alone). In tests on a few insulators and semiconductors, a line moved by 0.03 eV on average and 0.16 at most with the holes twice as far apart, at the same coverage (21 holes, in PBEsol); by 0.03 eV on average and 0.10 at most with a thicker slab (9 holes, in PBEsol); by 0.01 eV on average and 0.08 at most with a finer k-mesh (15 holes, in PBEsol); by 0.03 eV on average and 0.13 at most with a cutoff of 600 eV and exact projectors (9 holes, in r²SCAN). Between our thin slabs of one compound, the distance of the substrate's own lines from each other varies by up to about 0.4 eV (0.7 in SrTiO₃). No shift of a surface species from a free molecule was checked against measurements, and such a one also has the error of the face's vacuum level. The lines are for this coverage, and include the field of the species in the other cells. In three PBEsol tests outside metals, a quarter of the coverage moved a line by 0.14 to 0.37 eV, or 14 to 27% of the species' change to the vacuum level. A line also depends on its structure: bonds 0.02 Å shorter moved one molecule's Hf 4f by 0.22 eV.", "substrate": {"about": "Its own lines are of a hole on one atom near the clean slab's middle, which is only 4 Å under its outermost atoms, moved by their initial-state shifts to the mean of that element's atoms there.", "binding_energy_eV": {"Y 3d5/2": {"r²SCAN": 159.92, "HSE06": 160.01, "PBEsol": 159.85}, "O 1s": {"r²SCAN": 532.89, "HSE06": 532.81, "PBEsol": 533.15}}, "standard_deviation_of_those_atoms'_levels_in_r²SCAN_eV": {"Y": 0.16, "O": 0.09}, "electronic_permittivity_in_the_slab's_middle_in_r²SCAN": 3.8, "change_of_the_vacuum_level_from_the_clean_face's_in_r²SCAN_eV": 0.32}, "lines": [{"line": "F 1s", "atom": "F1", "which_is": "F in C2F3O2, bonded to C, and to Y of the surface", "atoms_like_it_with_itself": 1, "bond_lengths_ang": {"C": [1.37], "surface Y": [2.63]}, "height_over_the_clean_face's_outermost_heavy_atom_ang": 0.8, "binding_energy_eV": {"r²SCAN": 692.98, "HSE06": 693.05, "PBEsol": 692.86}, "shifts": [{"from": "free CF3COOH's F bonded to C", "eV": {"r²SCAN": -1.59, "HSE06": -1.57, "PBEsol": -1.68}, "initial-state_part_in_r²SCAN_eV": -0.08, "final-state_part_in_r²SCAN_eV": -1.51}], "in_r²SCAN": {"bader_charge_without_and_with_the_hole_e": [-0.68, 0.04], "species'_gain_of_bader_electrons_with_the_hole": 0.12, "correction_for_the_hole's_images_already_included_eV": 1.87}}, {"line": "O 1s", "atom": "O2", "which_is": "O in C2F3O2, bonded to C, and to 2 Y of the surface", "atoms_like_it_with_itself": 1, "bond_lengths_ang": {"C": [1.26], "surface Y": [2.62, 2.63]}, "height_over_the_clean_face's_outermost_heavy_atom_ang": 0.3, "binding_energy_eV": {"r²SCAN": 536.63, "HSE06": 536.64, "PBEsol": 536.59}, "shifts": [{"from": "the substrate's own line", "eV": {"r²SCAN": 3.74, "HSE06": 3.83, "PBEsol": 3.45}, "initial-state_part_in_r²SCAN_eV": 2.58, "final-state_part_in_r²SCAN_eV": 1.16}, {"from": "free CF3COOH's O bonded to C", "eV": {"r²SCAN": -2.83, "HSE06": -2.85, "PBEsol": -2.89}, "initial-state_part_in_r²SCAN_eV": -0.95, "final-state_part_in_r²SCAN_eV": -1.88}], "in_r²SCAN": {"bader_charge_without_and_with_the_hole_e": [-1.27, -0.74], "species'_gain_of_bader_electrons_with_the_hole": 0.23, "correction_for_the_hole's_images_already_included_eV": 1.79}}, {"line": "C 1s", "atom": "C3", "which_is": "C in C2F3O2, bonded to 2 O and C", "atoms_like_it_with_itself": 1, "bond_lengths_ang": {"O": [1.24, 1.26], "C": [1.56]}, "height_over_the_clean_face's_outermost_heavy_atom_ang": 0.8, "binding_energy_eV": {"r²SCAN": null, "HSE06": null, "PBEsol": null}}, {"line": "O 1s", "atom": "O4", "which_is": "O in C2F3O2, bonded to C, and to Y of the surface", "atoms_like_it_with_itself": 1, "bond_lengths_ang": {"C": [1.24], "surface Y": [2.4]}, "height_over_the_clean_face's_outermost_heavy_atom_ang": 0.9, "doubt": "Its energy was slow to settle, probably as electrons drifted into a level that the hole pulls down. So every functional's value may include some or all of that transfer, and a measured line may be split, or lie higher. ", "binding_energy_eV": {"r²SCAN": 536.48, "HSE06": 536.51, "PBEsol": 536.44}, "shifts": [{"from": "the substrate's own line", "eV": {"r²SCAN": 3.59, "HSE06": 3.7, "PBEsol": 3.29}, "initial-state_part_in_r²SCAN_eV": 2.32, "final-state_part_in_r²SCAN_eV": 1.27}, {"from": "free CF3COOH's O bonded to C", "eV": {"r²SCAN": -2.98, "HSE06": -2.99, "PBEsol": -3.04}, "initial-state_part_in_r²SCAN_eV": -1.21, "final-state_part_in_r²SCAN_eV": -1.77}], "in_r²SCAN": {"bader_charge_without_and_with_the_hole_e": [-1.25, -0.71], "species'_gain_of_bader_electrons_with_the_hole": 0.25, "correction_for_the_hole's_images_already_included_eV": 1.81}}, {"line": "F 1s", "atom": "F5", "which_is": "F in C2F3O2, bonded to C", "atoms_like_it_with_itself": 2, "bond_lengths_ang": {"C": [1.33]}, "height_over_the_clean_face's_outermost_heavy_atom_ang": 2.7, "binding_energy_eV": {"r²SCAN": 693.23, "HSE06": 693.3, "PBEsol": 693.13}, "shifts": [{"from": "free CF3COOH's F bonded to C", "eV": {"r²SCAN": -1.34, "HSE06": -1.32, "PBEsol": -1.41}, "initial-state_part_in_r²SCAN_eV": -0.28, "final-state_part_in_r²SCAN_eV": -1.06}], "in_r²SCAN": {"bader_charge_without_and_with_the_hole_e": [-0.65, 0.08], "species'_gain_of_bader_electrons_with_the_hole": 0.14, "correction_for_the_hole's_images_already_included_eV": 2.04}}, {"line": "C 1s", "atom": "C6", "which_is": "C in C2F3O2, bonded to 3 F and C", "atoms_like_it_with_itself": 1, "bond_lengths_ang": {"F": [1.33, 1.34, 1.37], "C": [1.56]}, "height_over_the_clean_face's_outermost_heavy_atom_ang": 1.4, "doubt": "Its energy was slow to settle, probably as electrons drifted into a level that the hole pulls down. So every functional's value may include some or all of that transfer, and a measured line may be split, or lie higher. ", "binding_energy_eV": {"r²SCAN": 297.12, "HSE06": 297.46, "PBEsol": 296.85}, "shifts": [{"from": "free CF3COOH's C bonded to 3 F and C", "eV": {"r²SCAN": -2.01, "HSE06": -1.92, "PBEsol": -2.07}, "initial-state_part_in_r²SCAN_eV": -0.55, "final-state_part_in_r²SCAN_eV": -1.46}], "in_r²SCAN": {"bader_charge_without_and_with_the_hole_e": [1.79, 0.9], "species'_gain_of_bader_electrons_with_the_hole": 0.2, "correction_for_the_hole's_images_already_included_eV": 1.89}}, {"line": "Y 3d5/2", "atom": "Y7", "which_is": "surface Y bonded to 5 O, and to F and O of the species", "atoms_like_it_with_itself": 1, "bond_lengths_ang": {"O": [2.23, 2.25, 2.25, 2.27, 2.29], "species F": [2.63], "species O": [2.63]}, "height_over_the_clean_face's_outermost_heavy_atom_ang": -1.6, "binding_energy_eV": {"r²SCAN": 160.19, "HSE06": 160.3, "PBEsol": 160.09}, "shifts": [{"from": "the substrate's own line", "eV": {"r²SCAN": 0.27, "HSE06": 0.28, "PBEsol": 0.24}, "initial-state_part_in_r²SCAN_eV": 0.26, "final-state_part_in_r²SCAN_eV": 0.01}], "in_r²SCAN": {"bader_charge_without_and_with_the_hole_e": [2.2, 2.51], "correction_for_the_hole's_images_already_included_eV": 1.63}}, {"line": "Y 3d5/2", "atom": "Y8", "which_is": "surface Y bonded to 5 O, and to O of the species", "atoms_like_it_with_itself": 1, "bond_lengths_ang": {"O": [2.17, 2.25, 2.25, 2.32, 2.38], "species O": [2.4]}, "height_over_the_clean_face's_outermost_heavy_atom_ang": -1.3, "binding_energy_eV": {"r²SCAN": 160.13, "HSE06": 160.23, "PBEsol": 160.04}, "shifts": [{"from": "the substrate's own line", "eV": {"r²SCAN": 0.21, "HSE06": 0.21, "PBEsol": 0.19}, "initial-state_part_in_r²SCAN_eV": 0.13, "final-state_part_in_r²SCAN_eV": 0.08}], "in_r²SCAN": {"bader_charge_without_and_with_the_hole_e": [2.22, 2.54], "correction_for_the_hole's_images_already_included_eV": 1.64}}, {"line": "Y 3d5/2", "atom": "Y9", "which_is": "surface Y bonded to 5 O, and to O of the species", "atoms_like_it_with_itself": 1, "bond_lengths_ang": {"O": [2.16, 2.22, 2.23, 2.28, 2.44], "species O": [2.62]}, "height_over_the_clean_face's_outermost_heavy_atom_ang": -1.2, "binding_energy_eV": {"r²SCAN": 160.58, "HSE06": 160.71, "PBEsol": 160.47}, "shifts": [{"from": "the substrate's own line", "eV": {"r²SCAN": 0.66, "HSE06": 0.7, "PBEsol": 0.61}, "initial-state_part_in_r²SCAN_eV": 0.57, "final-state_part_in_r²SCAN_eV": 0.09}], "in_r²SCAN": {"bader_charge_without_and_with_the_hole_e": [2.22, 2.53], "correction_for_the_hole's_images_already_included_eV": 1.64}}], "agreement_of_the_functionals": {"shifts_whose_sign_they_agree_on": 10, "shifts_whose_sign_they_disagree_on": 0, "their_mean_span": "0.14 eV, or 7% of the shifts' mean size"}, "clean_face's_top_atoms'_binding_energies_in_r²SCAN_eV": ["O bonded to H and 3 Y, 0.0 Å deep: 535.30", "O bonded to H and 3 Y, 0.1 Å deep: 535.96", "Y bonded to 6 O, 1.6 Å deep: 160.32", "O bonded to 3 Y, 0.6 Å deep: 532.53", "Y bonded to 5 O, 1.2 Å deep: 160.03", "O bonded to 4 Y, 1.8 Å deep: 532.79"], "structure": {"about": "In Å, with z along the outward normal. The atoms with lines are numbered, and the rest of the species and the slab's nearest atoms follow.", "cell_ang": [[14.966, 0.0, 0.0], [-7.483, 12.961, 0.0], [0.0, 0.0, 23.0]], "atoms": ["F1 0.00 0.00 0.00", "O2 -2.61 0.08 -0.50", "C3 -2.20 -1.00 -0.02", "O4 -2.79 -2.09 0.05", "F5 -0.81 -0.67 1.90", "C6 -0.77 -0.96 0.60", "Y7 -0.87 0.64 -2.39", "Y8 -2.72 -3.09 -2.13", "Y9 -4.76 0.34 -1.97", "F -0.10 -2.12 0.45", "O -4.35 -1.60 -2.84", "O -0.99 -4.33 -1.70", "O -6.62 -0.75 -1.44", "O -3.00 1.23 -3.01", "O -0.88 2.76 -1.72", "O -0.69 0.46 -4.63", "O -2.60 -3.28 -4.37", "O 1.27 1.23 -2.70", "O -4.58 -4.26 -1.67", "O -0.90 -1.62 -2.56", "O -6.27 1.53 -3.18", "O -4.65 2.56 -0.97", "H -4.49 2.70 -0.04", "Y 0.83 -3.20 -2.33", "Y -2.68 1.36 -5.20", "Y -2.82 3.48 -2.32", "Y 1.15 3.47 -2.12", "Y 1.29 1.50 -5.00", "Y -1.07 -1.75 -4.96", "Y -4.56 -2.14 -5.00", "H 2.81 -4.08 0.11", "Y -8.29 0.41 -2.31", "Y -6.27 -2.87 -1.95"]}, "run_times": ["the ground state of a slab in VASP, in PBEsol and then r²SCAN and then HSE06, with its answer to a field (143 atoms): 7,022 s on 16 vCPUs (Intel Xeon).", "a core hole of a slab in VASP, in PBEsol and then r²SCAN and then HSE06, 9 runs (143 atoms): 2,563 to 5,074 s each on 16 vCPUs (AMD EPYC, Intel Xeon)."]}